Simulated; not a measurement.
{"formula": "HoSe2", "space_group": "P4/nmm", "property": "surface energy and work function", "of": {"face": "(1 0 0)", "termination": "half a plane of HoSe2, with HoSe2 at 2.02 Å beneath it as cut"}, "method": {"name": "r²SCAN on a slab", "program": "our DFT code", "known_error": "In our r²SCAN tests, work functions were 0.2 eV too low on average and up to 0.7 (37 faces of 16 crystals), and five elements' mean surface energies within 21% of measurement; compounds' are untested."}, "notes": ["The surface stress is rough: in our test on one face of a metal, it went from 0.8 to 1.9 N/m with the mesh and the thickness.", "The cut leaves half of one plane on each side, and a face that ends in a whole plane can have very different values.", "The cut breaks 21.0 Ho–Se (2.97 to 3.03 Å) and 6.0 Se–Se (2.86 Å) bonds per nm², for the two new faces together.", "The slab is bare and stoichiometric. A learned potential (PET-OMat) chose its cut and starting positions, from which r²SCAN relaxed it, with its middle held. A reconstruction may have been missed, and no other thickness was tried.", "The remaining notes are on the crystal's structure and ground state.", "A real form can lie above another if it is made at high pressure or temperature. DFT can also misrank two forms, as r²SCAN puts rutile above anatase, and hcp Co above bcc.", "Ho is calculated as trivalent, with its 4f electrons held in the core, so their moment and levels are left out. Its PAW file is pslibrary's, regenerated with an added f projector that was set by agreement with VASP."], "caution": "Some of these results are doubtful; see the notes after them.", "values": {"surface_energy_J_per_m2": 0.6, "work_function_eV": null, "tensile_surface_stress_averaged_over_directions_N_per_m": 0.9, "outer_atoms_move_out_from_slab_middle_A": {"Ho": -0.45, "Se": {"least": -0.03, "greatest": 0.3}}}, "structure": {"origin_choice": 2, "cell": {"a": 4.048, "c": 8.239}, "sites": [["Ho", "2c", 0.25, 0.25, 0.2731], ["Se", "2a", 0.75, 0.25, 0], ["Se", "2c", 0.25, 0.25, 0.6303]], "relaxed_in": "r²SCAN", "starting_structure": "a calculated one from the Materials Project", "slab": {"atoms": 48, "thickness_A": 16.2, "surface_cell": {"a": 8.1, "b": 9.18, "gamma": 63.8}}}, "ground_state": {"method": "r²SCAN", "program": "our DFT code", "energy_above_hull_meV_per_atom": 49, "magnetic_order_without_4f_moments": "none"}, "notes_on_the_results": {"notes": ["The crystal has next to no gap, but the slab has one of 0.48 eV, and its Fermi level is taken at the middle of that. So its levels are unreliable, and aren't given as values.", "Relaxed in a learned potential, the crystal itself gains a little by distorting, which may have lowered this surface energy by up to 0.04 J/m².", "Another cut of this face gives 0.7 J/m².", "The remaining notes are on the crystal's structure and ground state.", "Another structure of this formula, one built by analogy with a form of PmSe₂, in space group P2_1/c, lies 17 meV per atom below the crystal."]}, "run_times": {"this_property": ["The learned potential PET-OMat, first guess at the structure, which DFT may not use (6 atoms): 7 s on 4 vCPUs (AMD EPYC).", "The learned potential PET-OMat, screening and relaxations of candidate slabs, 3 runs (at most 112 atoms): from 25 s (1 face) to 2.5 min (12 faces) on 16 vCPUs, summing to 3.9 min.", "Our DFT code, r²SCAN relaxation in a fixed cell, 4 runs (cell with vacuum): from 11 s (12 atoms, 81 k-points, 4 steps) to 4.6 min (48 atoms, 20 k-points, 8 steps) on 16 vCPUs (Intel Xeon), summing to 7.1 min.", "Our DFT code, r²SCAN single point, 4 runs: from 19 s (12 atoms, 714 k-points) to 2.5 min (48 atoms, 42 k-points, cell with vacuum) on 16 vCPUs (Intel Xeon), summing to 5.3 min.", "Our DFT code, r²SCAN single point, 4 runs: from 51 s (6 atoms, 1,568 k-points) to 2.9 min (6 atoms, 1,440 k-points) on 4 vCPUs (Intel Xeon), summing to 6.1 min.", "Our DFT code, r²SCAN single point with band energies, 2 runs (cell with vacuum): 1.7 min (24 atoms, 98 k-points, bands at 26 k-points) and 3.0 min (48 atoms, 42 k-points, bands at 17 k-points) on 16 vCPUs (Intel Xeon).", "Together these used 6.0 vCPU-hours.", "These runs were for 4 cuts of its faces together."]}}